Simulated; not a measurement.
{"formula": "Ba3LaNb2O9", "space_group": "P-3m1", "property": "orbital make-up of the electronic states", "method": {"name": "r²SCAN, with Löwdin's projections of the states", "program": "our DFT code", "known_error": "In our tests on 61 crystals, our DFT code and VASP agreed within 0.05 eV on a centre and 1 point on a share nine times in ten, but another choice of orbitals often changes a share by 10 to 60% of itself, and typically moves a centre by 0.1 eV, or by 0.3 for an early metal's d and 0.7 for a metal's p."}, "notes": ["Our DFT code projects the states on free atoms' orbitals, made orthogonal by Löwdin's method, and our own script averages over energy, so counts and shares are approximate.", "A shell's centre is the mean energy of the middle 80% of its filled states, over all its element's atoms, and its marks are the means around their 10% and 90% points. Its count includes its share of the bonds, so a formally empty shell has one too.", "What a shell has below the lowest energy that is counted, as in the 2s bands of N, O and F, is left out, so its count can be short.", "Energies are from the Fermi level, and states are counted down to −12 eV, or −17 for Ba 5p. A shell may have gaps between its marks, so its centre is a mean and needn't be a level. Weight in a distant band can pull a mark far out, and the centre too.", "Densities of states are of both spins, and are converged to about 5%, except beside narrow peaks and in dips. Those at the Fermi level are averaged over about 0.1 eV, so beside a steep edge they take in its tail.", "The rest of the states lies in shells that aren't named, such as most elements' outer s, or in no orbital, as between the atoms. Most metals' empty p shells aren't projected on, so their neighbours' counts and shares take in part of that weight.", "The empty d shell of Ba is projected on for the shares, and not for the counts.", "The d shells of Ba and La are wide enough to take in part of the neighbours' states, so their weight in the filled states and at the Fermi level can be too high.", "The f shell of La is empty in the free atom, so its count is mixed in from other states, and its weight in the filled states and at the Fermi level depends much on the projection.", "These states are calculated without spin–orbit coupling, which would split Ba 5p.", "The remaining notes are on the crystal's structure and ground state.", "Without a U, r²SCAN can turn an insulating oxide or halide with moments into a metal.", "r²SCAN can give a metal moments that are too large, or that the real one lacks, and can choose the wrong order."], "caution": "The crystal's structure or ground state is in some doubt; see the notes after the results.", "structure": {"cell": {"a": 5.983, "c": 7.55}, "sites": [["Ba", "1a", 0, 0, 0], ["Ba", "2d", "1/3", "2/3", 0.3076], ["La", "1b", 0, 0, 0.5], ["Nb", "2d", "1/3", "2/3", 0.8409], ["O", "3e", 0.5, 0, 0], ["O", "6i", 0.1772, 0.8228, 0.6954]], "relaxed_in": "r²SCAN", "starting_structure": "a calculated one from the Alexandria database"}, "values": {"filled_shells": {"Ba 5p": {"electrons_per_atom": 5.9, "centre_eV": -14.44, "lower_mark_eV": -14.7, "upper_mark_eV": -13.7}, "La 5d": {"electrons_per_atom": 1.3, "centre_eV": -5.57, "lower_mark_eV": -7.2, "upper_mark_eV": -2.1}, "La 4f": {"electrons_per_atom": 0.3, "centre_eV": -4.77, "lower_mark_eV": -6.2, "upper_mark_eV": -3.9}, "Nb 4d": {"electrons_per_atom": 2.7, "centre_eV": -6.19, "lower_mark_eV": -7.4, "upper_mark_eV": -1.6}, "O 2p": {"electrons_per_atom": 5.0, "centre_eV": -5.21, "lower_mark_eV": -7.0, "upper_mark_eV": -3.9}}, "states_at_the_fermi_level_per_eV_per_atom": 0.28, "mean_states_per_eV_per_atom_in_ranges_from_the_fermi_level": {"−1.5 to 0 eV": 0.045, "−0.3 to 0 eV": 0.2, "0 to 0.3 eV": 0.31, "0 to 1.5 eV": 0.44}, "shares_at_the_fermi_level_percent": {"Nb 4d": 68, "La 5d": 10, "O 2p": 9, "Ba 5d": 8, "La 4f": 1, "the rest": 3}, "states_at_the_fermi_level_per_eV_per_atom_of_its_element": {"Ba 5d": 0.11, "La 5d": 0.41, "La 4f": 0.042, "Nb 4d": 1.41, "O 2p": 0.043}}, "ground_state": {"method": "r²SCAN", "program": "our DFT code", "energy_above_hull_meV_per_atom": 34, "magnetic_order": "ferromagnetic", "kind_of_order_is_decided_in_this_method": false}, "notes_on_the_results": {"notes": ["Within 1.5 eV of the Fermi level the density of states, per eV and atom and averaged over about 0.1 eV, is highest (0.82) at +1.35 eV. Unaveraged, it is under 0.002, as in a gap or a very light band, from about −3.58 to −0.43 eV.", "The remaining notes are on the crystal's structure and ground state.", "The magnetic order is undecided, since the lowest states are too close to rank with confidence.", "The ground state's Fermi level lies about 0.4 eV above a gap of about 3.2 eV, with 1 electron between them for every 15 atoms."]}, "run_times": {"this_property": ["Our DFT code, r²SCAN single point with density of states, 4 runs (15 atoms, 1,521-point k-mesh for the density of states, spin-polarised): from 58 s (245 k-points) to 1.9 min (847 k-points) on 16 vCPUs (AMD EPYC), summing to 5.6 min.", "Of these, the runs added for the analysis of the shells (methods run: r²SCAN) used 45 vCPU-minutes.", "Of these, the runs added for the analysis of the Fermi level (methods run: r²SCAN) used 44 vCPU-minutes.", "A calculation may also rest on runs that weren't added for it."]}}